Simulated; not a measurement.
{"formula": "Na2CeHfTe4", "space_group": "P2/m", "property": "magnetic ground state among collinear orders", "method": {"name": "r²SCAN+rVV10", "program": "dft", "known_error": "On compounds of Ce, Yb and the actinides in our tests, it told rightly whether a magnet has a net moment or is an antiferromagnet in 29 of 41, and gave moments to 30 of 43 that have no magnetic order. Its competing phases and elements may have used any of our builds. Put on one zero, their energies agreed within 0.13 meV per atom in nine of ten, but about one magnetic run in fifty ended in another state."}, "notes": ["The moments are spins alone, and a site's is that within a sphere whose radius is about 0.4 of its atom's shortest bond.", "The values with spin–orbit coupling rest on a further run, with no atom moved and the spins started along c. All the others leave it out. A small change in Ce's spin doesn't show that the coupling matters little.", "r²SCAN leaves the 4f electron of trivalent Ce at the Fermi level, which can make an insulator a metal. A partly filled 4f shell has several states in r²SCAN, and a calculation can end in one that is up to 0.1 eV per atom above the lowest.", "r²SCAN+rVV10 can give a metal moments that are too large, or that the real one lacks, and can choose the wrong order.", "The moment on Ce is the spin alone, without the orbital moment, which opposes the spin and is usually larger."], "caution": "Some of these results are doubtful; see the notes after them.", "structure": {"cell": {"a": 7.55, "b": 4.284, "c": 7.884, "beta": 107.92}, "sites": [["Na", "1a", 0, 0, 0], ["Na", "1e", 0.5, 0.5, 0], ["Ce", "1f", 0, 0.5, 0.5], ["Hf", "1g", 0.5, 0, 0.5], ["Te", "2m", 0.2692, 0, 0.7408], ["Te", "2n", 0.278, 0.5, 0.2724]], "relaxed_in": "r²SCAN+rVV10", "starting_structure": "a calculated one from the Alexandria database"}, "values": {"magnetic_order": "antiferromagnetic", "kind_of_order_is_decided_in_this_method": false, "net_moment_μB_per_formula_unit": 0.0, "site_moments_μB": {"Ce": [1.08, -1.08], "Hf": [0.09, -0.09]}, "with_spin_orbit": {"sizes_of_spin_moments_μB": {"Ce": 1.07, "Hf": 0.24}}, "without_it_on_the_same_k_points": {"sizes_of_spin_moments_μB": {"Ce": 1.1, "Hf": 0.26}}, "list_of_orders": [{"order": "spins opposed in none of the Ce–Ce pairs at 4.28 Å, all at 7.88 Å and none of the Ce–Hf pairs at 4.34 Å (0.2 μB on Hf)", "energy_meV_per_magnetic_atom": -7.9}, {"order": "spins opposed in none of the Ce–Ce pairs at 4.28 Å, none at 7.88 Å and half of the Ce–Hf pairs at 4.34 Å", "energy_meV_per_magnetic_atom": -2.5}, {"order": "parallel spins", "energy_meV_per_magnetic_atom": 0}, {"order": "the ground state's order (spins opposed in none of the Ce–Ce pairs at 4.28 Å and all at 7.88 Å)", "energy_meV_per_magnetic_atom": 2.3}]}, "ground_state": {"method": "r²SCAN+rVV10", "program": "dft", "energy_above_hull_meV_per_atom": 62}, "notes_on_the_results": {"notes": ["By their coarse meshes of k-points, the list's energies can be several meV off.", "The magnetic order is undecided, since the lowest states are too close to rank with confidence. One of them has a net moment of 1.3 μB per formula unit, and the values are for another. Spins are parallel out to 7.55 Å, and opposed in all of the Ce–Ce pairs at 7.88 Å and in none at 8.57 Å. The spins form alternating (001) layers, 7.5 Å apart.", "This is the lowest state found from ten collinear starts. The list's distances and energies, per Ce, are from rougher runs with fewer k-points, on the structure relaxed from parallel spins. With the full k-points, and relaxed only where that promised a gain, this state lies 0.8 meV per Ce below parallel spins. Relaxing this order promised next to no gain, so its structure is the one to which the parallel start relaxed. The order that is lowest in the list has no final run to set against this one, so the pattern of the opposed spins is in doubt. The list leaves out further states, from +2.7 up."]}}